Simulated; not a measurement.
{"material": "amorphous In₅₀Hf₃₀Ga₂₀ oxide", "nominal_atomic_percent": {"Ga": 7.55, "Hf": 11.32, "In": 18.87, "O": 62.26}, "how_its_cells_were_made": "The learned potential PET-MAD-S 1.6 cooled 6 melts of about 98 atoms (starting temperature 3800 to 4500 K) at 87 to 250 K/ps, with its pressure corrected to DFT's, to 45% of their starting temperature, and then to 300 K in a few ps. VASP, in r²SCAN+rVV10 without spin, then relaxed each glass's atoms and volume at 0 K. Springs kept the hot anions from pairing. So fast a quench leaves more disorder than a real glass has, and the composition may really crystallise or unmix.", "cell": "Number 2 of 6. One cell's values scatter about the glass's.", "atoms_in_the_cell": {"Ga": 8, "Hf": 11, "In": 18, "O": 61}, "structure": {"method": "A learned potential's quench, last relaxed in r²SCAN+rVV10 by our DFT code.", "cubic_cell_side_angstrom": 10.778, "positions_angstrom": {"Ga": [[5.93, 1.53, 7.07], [2.24, 10.41, 2.32], [8.2, 1.82, 10.33], [6.71, 9.64, 6.15], [10.05, 9.84, 2.56], [7.27, 10.03, 0.93], [0.97, 1.33, 7.75], [8.83, 1.98, 7.08]], "Hf": [[8.6, 4.86, 8.48], [3.02, 9.43, 7.49], [0.37, 7.04, 8.88], [0.37, 5.05, 0.76], [4.23, 8.52, 3.84], [5.07, 1.14, 2.15], [2.92, 6.48, 5.8], [3.3, 3.89, 7.48], [3.95, 1.1, 9.99], [3.41, 6.55, 9.33], [5.53, 3.83, 9.99]], "In": [[8.9, 7.34, 0.51], [0.53, 4.5, 6.3], [3.04, 3.71, 1.53], [5.92, 9.33, 9.39], [7.43, 7.85, 3.56], [9.09, 9.89, 8.42], [0.3, 10.54, 5.22], [5.91, 6.75, 6.95], [7.71, 1.1, 4.16], [3.46, 1.04, 4.97], [0.66, 0.94, 10.71], [10.22, 2.4, 2.44], [4.73, 3.83, 4.51], [5.67, 6.91, 0.89], [7.92, 4.47, 5.18], [1.36, 7.1, 3.05], [9.99, 7.55, 5.62], [7.58, 4.2, 2.11]], "O": [[9.41, 3.85, 6.59], [4.33, 2.49, 6.33], [0.01, 8.78, 3.93], [2.14, 5.75, 7.66], [1.77, 5.19, 2.21], [2.66, 8.63, 2.49], [3.03, 0.73, 1.06], [10.4, 9.16, 6.82], [3.51, 6.63, 3.9], [8.61, 2.84, 8.79], [7.78, 0.31, 7.25], [8.59, 6.5, 4.6], [5.68, 8.25, 2.48], [4.4, 5.25, 0.41], [6.38, 4.84, 3.75], [8.62, 3.06, 3.7], [0.61, 10.21, 1.38], [10.11, 6.2, 7.4], [9.55, 1.42, 0.74], [10.36, 0.73, 8.88], [2.09, 0.26, 6.57], [7.26, 2.44, 6.06], [3.54, 3.01, 9.32], [7.85, 9.75, 4.71], [7.08, 8.34, 0.0], [1.71, 0.55, 3.86], [9.84, 8.34, 9.63], [4.38, 10.4, 8.58], [7.82, 10.76, 10.03], [9.58, 4.21, 1.57], [8.58, 8.98, 1.96], [10.42, 1.41, 6.32], [5.81, 2.05, 8.86], [1.95, 8.29, 8.7], [7.09, 3.01, 0.46], [4.07, 7.56, 7.53], [7.06, 5.18, 9.67], [5.41, 10.71, 0.34], [1.4, 3.12, 7.71], [5.25, 0.03, 6.12], [7.37, 5.4, 6.98], [6.96, 8.56, 7.7], [4.66, 2.61, 0.73], [2.94, 8.63, 5.57], [4.53, 7.9, 10.21], [5.84, 8.05, 5.21], [0.92, 6.42, 5.1], [5.86, 2.03, 3.81], [7.02, 0.49, 2.23], [10.65, 6.85, 1.56], [1.1, 2.94, 0.92], [9.78, 0.62, 3.56], [2.43, 4.3, 5.51], [3.56, 2.64, 3.25], [4.2, 10.55, 3.41], [1.64, 6.05, 10.18], [9.85, 5.67, 9.94], [4.58, 5.28, 6.07], [2.12, 0.65, 9.22], [4.64, 5.14, 8.56], [7.51, 6.28, 1.72]]}}, "density": {"method": "The volume that VASP's r²SCAN+rVV10 gave after the learned potential's quench.", "known_error": "It was 4% from the measured density (root mean square) in 45 oxide glasses and dense films.", "g_per_cm3": 7.38}, "thermal_conductivity": {"method": "Calculated by the harmonic theory of Allen and Feldman, in r²SCAN+rVV10 without spin, by our plane-wave PAW DFT code. That relaxed the cell's atoms again at its volume, to 0.003 eV/Å, and found its force constants by perturbation theory, at 500 eV and Γ. They were interpolated to 4×4×4 wavevectors, with the long-ranged forces of the Born charges. A mode's diffusivity sums its couplings to the others by the heat flux, and we gave that sum's delta function a Gaussian's standard deviation of 1.1 meV, which is four spacings of the lower half of the modes. The modes have Bose–Einstein statistics, and the structure is frozen at every temperature. Anharmonicity, the long free paths of sound waves, any electrons' heat and a film's interfaces are left out.", "known_error": "It usually reads low, and it failed its check on films. For about 55 bulk oxide glasses at room temperature, it gave a median 0.8 of the measured value, and 0.65 to 1.1 for eight in ten. About a quarter of those were measured as diffusivities, which we multiplied by our own heat capacities. For 19 oxide and nitride films the median was 0.8 too, but that range was 0.5 to 1.6, and it predicted the changes between one laboratory's films no better than assuming none. In–Zn and In–Ga–Zn oxides read 0.45 to 0.75, and no oxide of Hf or Zr could be checked. Other temperatures are nearly unchecked, and the cold values can be much lower still, as Si₃N₄'s was at 100 K.", "at_300_k_w_per_m_k": 0.815, "along_x_y_and_z_at_300_k_w_per_m_k": [0.839, 0.78, 0.825], "by_temperature_w_per_m_k": {"100 K": 0.425, "150 K": 0.575, "200 K": 0.684, "250 K": 0.761, "300 K": 0.815, "400 K": 0.881, "500 K": 0.917, "600 K": 0.939}}, "dielectric_response": {"method": "Perturbation theory in r²SCAN+rVV10 by our DFT code, on a shifted 2×2×2 mesh, with the ions' part from the harmonic modes at Γ. One soft mode can dominate that part in a cell.", "known_error": "These weren't themselves checked against measurements. In 356 oxide cells both constants were a median 2% above those of a method in VASP, whose static constant erred by about 25% against measured oxides. That one was 1.6 to 1.8 times too high for five of nine films with much La or Zr, and only 0.4 to 0.6 of the four highest measured constants, those of Nb₂O₅, SrTa₂O₆, LaLuO₃ and a bismuth borate.", "electronic_dielectric_constant": 4.22, "static_dielectric_constant": 17.4, "mean_born_charges_e": {"Ga": 3.06, "Hf": 4.74, "In": 3.34, "O": -2.24}}, "notes_on_the_results": {"remarks": ["1 of the 6 melts showed Bragg peaks at first, and ended amorphous only when cooled again, faster."]}, "run_times": ["r²SCAN+rVV10 relaxation, perturbation theory with a field and Allen–Feldman sums in our DFT code (98 atoms): 680 s on 16 vCPUs (AMD EPYC)."]}